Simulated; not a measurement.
{"material": "amorphous SiO₂/largely crystalline HfO₂ with an oxide layer of Ta, at 3.6×10¹⁴ cations/cm²", "family": "thinner and thicker dipole layers between amorphous silica and largely crystalline hafnia", "design": {"dopant": "Ta", "codopant": null, "share": 50, "cations": 4}, "added_cations_1e14_per_cm2": {"Ta": 3.63}, "method": "Learned potentials made this structure. NEP89 quenched the two films, and PET-MAD relaxed them, and then, with every mass set to 25 u, melted the middle of the stack at 5000 K, held it at 3200 K for 4.5 ps, cooled it to 1400 K in 9 ps and then to 100 K, and relaxed it. r²SCAN at 500 eV (PAW, Γ point, dipole correction) then relaxed it for up to 12 steps, towards 0.12 eV/Å. Atoms tagged 0 stayed where the potentials put them, and those tagged 2 moved as one body. The undoped stacks' and crystalline oxides' values were calculated beforehand in the DFT code, with the same PAW files. A threshold shift is the vacuum step of a blank, which is the same stack with a layer of HfO₂, less this stack's. The blank's layer has as many cations as this one. What HSE06 adds to the blank is taken from a blank with eight. No cell was tested for whether bonds still join the silica to the hafnia.", "check_against_measurements": "At this dose the method failed its check. With La, Al and Y, mean shifts from the blank were 0.165 V off, where predicting no shift gives 0.166, though the three came out in the measured order. From the stack with no layer, which wasn't the check's zero, they were 0.05 V off. The measured values were interpolated or scaled from other doses, and the other elements and quantities are unchecked at this one. Measured with Ta alone, in other stacks: about +0.1 V from a cap of unknown dose (Sato et al., VLSI Symposium 2008).", "limits": "There is no silicon channel, gate metal or fixed charge, and the layer was put at the interface by hand. The potentials have no explicit long-range electrostatics. PET-MAD's energies favour large dipoles more than r²SCAN's do, so it probably exaggerates differences between layers. The slab's free faces can set its gap. The melt's height is fixed by an assumed volume for each oxide, which the added thickness mostly repeats.", "note": "This is one small glass. Its step scatters from glass to glass by 0.6 to 1.2 V, depending on the layer, so only the mean of many is a prediction. A state's shares are as the DFT code divides it among the atoms, and another division would give other shares.", "zero_of_the_shifts": "The blank only adds HfO₂ to HfO₂, which should shift nothing, yet its vacuum step lies 0.21 ± 0.05 V from that of the stack with no layer, for an unknown cause. So the zero of these shifts is unsure by about that much, and those from the blank were mostly more negative than the measured ones.", "threshold_shift_of_all_cells_V": {"mean": -0.264, "standard_error": 0.068, "cells": 128, "mean_from_the_stack_with_no_layer": -0.051}, "r2SCAN": {"vacuum_step_hafnia_less_silica_eV": -1.513, "slab_gap_eV": 3.821, "highest_filled_state_shares": {"O": 0.96, "Si": 0.0, "Hf": 0.04, "Ta": 0.0}, "lowest_empty_state_shares": {"O": 0.38, "Si": 0.01, "Hf": 0.2, "Ta": 0.42}, "threshold_shift_V": -0.193, "largest_force_left_eV_per_angstrom": 0.098, "dopants": {"Ta": {"effective_coordination_number": 4.54, "oxygen_bond_angstrom": 1.903, "share_of_its_oxygens_on_Si": 0.28, "share_of_its_oxygens_on_Hf": 0.67}}, "Si_O_Si_bridges": 44, "oxygens_on_one_Si": 8, "O_O_bonds": 0}, "structure_from_the_learned_potentials": {"cell_angstrom": [10.5, 10.5, 28.0], "elements": "O O O O O Si Si O Si Si Si Si O O O O O O Si O O O Si O Si Si O Si Si O O O O O O Si O O O O Si O O O O Si Si Si O O O Si Si Si O O O O O O O Si O O O Si O O Si Si O O Hf Hf O Hf Hf O Hf O O O O O Hf O O O O Hf O O Hf Hf Hf Hf Hf O Hf O O Hf Hf O O O O O O O O Hf O O Hf O Hf O O O O O Hf O O Hf O O O O O Hf O O O O Hf O Hf O O O Hf O O O O Ta O O O O Ta Ta O O O Ta", "tags": "11100010101011010011110001001100010111001110101101010011110111000111000021212112221112111112212111112221211122222222222121111112212221112112122211111111111111", "positions_angstrom": [[7.193, 0.465, 9.821], [0.991, 7.929, 9.45], [6.017, 5.99, 14.743], [3.056, 2.138, 5.269], [9.836, 2.84, 7.562], [6.588, 8.017, 8.519], [6.319, 7.093, 13.518], [6.633, 6.939, 7.315], [2.607, 8.218, 9.255], [5.746, 5.693, 6.827], [6.168, 3.408, 11.168], [9.728, 3.36, 6.008], [9.451, 9.738, 10.333], [7.259, 8.116, 14.358], [7.892, 8.933, 8.364], [3.275, 9.679, 13.48], [4.562, 0.267, 6.437], [6.863, 2.815, 7.502], [7.509, 6.215, 10.725], [2.515, 3.354, 11.091], [6.932, 2.116, 11.826], [6.493, 7.22, 9.932], [1.737, 2.535, 6.103], [1.404, 1.349, 7.179], [3.181, 6.99, 6.682], [0.095, 6.557, 9.743], [0.522, 5.616, 8.511], [4.098, 9.515, 7.303], [9.17, 9.528, 11.899], [3.92, 0.244, 16.396], [2.936, 9.624, 8.455], [5.341, 8.984, 8.192], [10.031, 4.957, 6.133], [2.469, 0.742, 11.39], [1.696, 6.51, 6.281], [1.513, 2.05, 11.089], [3.375, 8.274, 10.696], [0.151, 8.429, 14.605], [3.284, 7.019, 8.317], [5.412, 4.876, 8.188], [3.639, 0.406, 12.471], [0.666, 1.797, 9.691], [7.162, 4.615, 10.694], [1.871, 3.975, 6.872], [4.971, 3.889, 12.14], [6.883, 3.196, 5.907], [0.428, 6.956, 12.544], [3.383, 4.312, 12.096], [3.531, 8.483, 6.18], [3.396, 5.823, 11.496], [0.426, 2.668, 5.147], [3.455, 7.344, 12.025], [5.512, 3.273, 8.302], [0.095, 1.511, 8.135], [8.952, 6.517, 9.976], [7.264, 6.554, 12.304], [0.604, 6.061, 11.198], [0.15, 5.958, 13.76], [6.562, 4.777, 5.778], [5.097, 0.227, 11.725], [7.584, 9.924, 12.15], [8.474, 10.194, 9.136], [9.449, 0.382, 8.037], [4.343, 6.039, 6.102], [8.344, 2.953, 5.3], [6.662, 0.554, 11.382], [5.472, 2.814, 9.827], [4.846, 7.505, 12.894], [0.892, 5.282, 6.973], [4.426, 1.811, 6.06], [4.299, 2.592, 7.483], [5.72, 2.302, 5.212], [7.498, 1.888, 22.423], [1.07, 1.767, 19.0], [2.245, 0.744, 22.842], [0.45, 9.006, 18.445], [3.997, 1.894, 22.422], [10.013, 5.344, 16.513], [7.643, 1.01, 16.049], [2.242, 5.998, 22.85], [0.495, 3.148, 20.844], [9.245, 8.437, 22.792], [9.4, 8.135, 17.33], [9.158, 4.486, 19.146], [4.059, 10.23, 18.386], [5.75, 0.744, 22.846], [5.675, 2.11, 18.31], [1.98, 5.25, 16.794], [2.997, 1.723, 18.623], [7.284, 3.237, 18.782], [7.313, 4.229, 16.834], [0.492, 5.673, 21.035], [3.993, 7.148, 22.42], [9.467, 3.495, 16.389], [9.246, 9.805, 21.313], [4.062, 3.482, 18.471], [7.505, 8.739, 18.574], [0.323, 0.443, 17.886], [8.829, 8.603, 15.499], [8.423, 2.033, 17.55], [9.243, 5.996, 22.853], [0.494, 1.89, 22.423], [5.746, 9.809, 21.317], [5.898, 9.821, 19.186], [5.745, 6.0, 22.849], [2.241, 9.827, 19.248], [1.32, 0.454, 14.768], [4.46, 5.577, 17.284], [7.498, 0.422, 21.025], [5.744, 3.186, 22.797], [9.246, 3.182, 22.805], [2.244, 9.811, 21.314], [2.242, 8.439, 22.786], [0.494, 8.399, 20.833], [7.496, 7.145, 22.422], [0.494, 0.426, 21.027], [9.245, 4.555, 21.33], [7.504, 3.145, 20.844], [5.741, 8.44, 22.792], [1.753, 8.927, 16.69], [3.996, 8.4, 20.834], [9.142, 0.014, 15.151], [0.544, 5.184, 18.362], [1.315, 7.075, 18.508], [9.987, 0.093, 12.747], [2.873, 7.105, 17.164], [1.943, 7.661, 12.771], [7.5, 8.394, 20.836], [3.994, 5.672, 21.037], [3.692, 1.683, 13.518], [3.998, 0.426, 21.03], [5.745, 4.56, 21.327], [2.247, 3.185, 22.797], [6.029, 1.662, 15.124], [2.264, 4.348, 19.225], [8.77, 2.343, 14.825], [0.493, 7.147, 22.419], [7.331, 9.687, 16.783], [1.435, 4.976, 14.904], [9.244, 0.739, 22.843], [9.147, 9.621, 19.285], [7.497, 5.672, 21.036], [2.242, 4.558, 21.326], [3.997, 3.148, 20.84], [0.426, 3.139, 17.746], [9.721, 8.037, 12.252], [5.764, 4.497, 19.199], [1.906, 8.955, 14.773], [4.222, 8.392, 17.737], [0.581, 2.302, 12.426], [3.836, 3.164, 16.401], [2.805, 4.426, 13.603], [6.166, 5.709, 16.607], [10.432, 1.435, 14.022], [0.557, 3.171, 15.036], [6.958, 7.04, 17.562], [2.722, 7.209, 15.15], [4.211, 1.715, 15.344]]}, "structure_after_r2SCAN": {"cell_angstrom": [10.5, 10.5, 28.0], "elements": "O O O O O Si Si O Si Si Si Si O O O O O O Si O O O Si O Si Si O Si Si O O O O O O Si O O O O Si O O O O Si Si Si O O O Si Si Si O O O O O O O Si O O O Si O O Si Si O O Hf Hf O Hf Hf O Hf O O O O O Hf O O O O Hf O O Hf Hf Hf Hf Hf O Hf O O Hf Hf O O O O O O O O Hf O O Hf O Hf O O O O O Hf O O Hf O O O O O Hf O O O O Hf O Hf O O O Hf O O O O Ta O O O O Ta Ta O O O Ta", "tags": "11100010101011010011110001001100010111001110101101010011110111000111000021212112221112111112212111112221211122222222222121111112212221112112122211111111111111", "positions_angstrom": [[7.304, 0.498, 9.824], [1.056, 7.934, 9.484], [6.229, 6.016, 14.706], [3.056, 2.138, 5.269], [9.836, 2.84, 7.562], [6.588, 8.017, 8.519], [6.461, 7.114, 13.468], [6.633, 6.939, 7.315], [2.656, 8.226, 9.262], [5.746, 5.693, 6.827], [6.294, 3.449, 11.11], [9.728, 3.36, 6.008], [9.525, 9.662, 10.271], [7.4, 8.174, 14.256], [7.892, 8.933, 8.364], [3.437, 9.707, 13.304], [4.562, 0.267, 6.437], [6.863, 2.815, 7.502], [7.589, 6.234, 10.681], [2.69, 3.412, 10.931], [7.083, 2.194, 11.795], [6.526, 7.226, 9.932], [1.737, 2.535, 6.103], [1.404, 1.349, 7.179], [3.181, 6.99, 6.682], [0.148, 6.572, 9.741], [0.522, 5.616, 8.511], [4.098, 9.515, 7.303], [9.374, 9.59, 11.862], [4.281, 0.395, 16.232], [2.936, 9.624, 8.455], [5.341, 8.984, 8.192], [10.031, 4.957, 6.133], [2.666, 0.813, 11.244], [1.696, 6.51, 6.281], [1.685, 2.108, 10.975], [3.499, 8.333, 10.652], [0.348, 8.501, 14.538], [3.284, 7.019, 8.317], [5.412, 4.876, 8.188], [3.812, 0.464, 12.345], [0.725, 1.825, 9.66], [7.285, 4.633, 10.59], [1.871, 3.975, 6.872], [5.119, 3.981, 12.073], [6.883, 3.196, 5.907], [0.54, 6.98, 12.509], [3.528, 4.372, 11.96], [3.531, 8.483, 6.18], [3.524, 5.881, 11.36], [0.426, 2.668, 5.147], [3.596, 7.375, 11.957], [5.512, 3.273, 8.302], [0.095, 1.511, 8.135], [9.014, 6.589, 9.949], [7.388, 6.535, 12.266], [0.657, 6.049, 11.183], [0.294, 6.0, 13.738], [6.562, 4.777, 5.778], [5.288, 0.248, 11.672], [7.825, 10.073, 12.188], [8.518, 10.166, 9.13], [9.449, 0.382, 8.037], [4.343, 6.039, 6.102], [8.344, 2.953, 5.3], [6.843, 0.622, 11.389], [5.539, 2.81, 9.822], [4.982, 7.505, 12.844], [0.892, 5.282, 6.973], [4.426, 1.811, 6.06], [4.299, 2.592, 7.483], [5.72, 2.302, 5.212], [7.905, 2.009, 22.24], [1.475, 1.802, 18.825], [2.652, 0.865, 22.66], [0.81, 9.108, 18.247], [4.404, 2.015, 22.24], [10.417, 5.398, 16.38], [7.921, 1.131, 15.86], [2.649, 6.119, 22.668], [0.901, 3.268, 20.661], [9.652, 8.558, 22.609], [9.728, 8.249, 17.171], [9.547, 4.597, 18.984], [4.45, 10.345, 18.206], [6.156, 0.865, 22.663], [6.046, 2.199, 18.149], [2.368, 5.298, 16.682], [3.387, 1.851, 18.409], [7.66, 3.292, 18.609], [7.709, 4.315, 16.7], [0.899, 5.794, 20.853], [4.399, 7.269, 22.238], [9.846, 3.55, 16.279], [9.652, 9.926, 21.131], [4.429, 3.617, 18.296], [7.894, 8.839, 18.425], [0.696, 0.535, 17.672], [8.996, 8.672, 15.37], [8.777, 2.081, 17.385], [9.649, 6.117, 22.67], [0.901, 2.011, 22.241], [6.153, 9.93, 21.135], [6.287, 9.924, 19.014], [6.151, 6.121, 22.667], [2.61, 9.989, 19.063], [1.542, 0.495, 14.661], [4.782, 5.718, 17.256], [7.904, 0.543, 20.842], [6.151, 3.307, 22.615], [9.652, 3.303, 22.623], [2.651, 9.932, 21.131], [2.648, 8.56, 22.604], [0.901, 8.52, 20.651], [7.902, 7.266, 22.24], [0.901, 0.547, 20.845], [9.651, 4.676, 21.148], [7.911, 3.266, 20.662], [6.148, 8.561, 22.61], [2.098, 9.017, 16.525], [4.402, 8.521, 20.651], [9.319, 0.069, 14.879], [0.933, 5.266, 18.232], [1.68, 7.181, 18.34], [10.344, 0.143, 12.546], [3.224, 7.189, 16.996], [2.071, 7.674, 12.686], [7.906, 8.515, 20.653], [4.401, 5.793, 20.854], [3.879, 1.74, 13.382], [4.405, 0.547, 20.847], [6.152, 4.681, 21.145], [2.653, 3.306, 22.615], [6.338, 1.762, 14.867], [2.68, 4.477, 19.072], [9.078, 2.438, 14.703], [0.9, 7.268, 22.237], [7.662, 9.812, 16.647], [1.686, 5.086, 14.829], [9.65, 0.86, 22.661], [9.528, 9.753, 19.108], [7.904, 5.793, 20.854], [2.649, 4.679, 21.144], [4.403, 3.268, 20.658], [0.808, 3.218, 17.648], [9.842, 8.078, 12.256], [6.192, 4.622, 18.986], [2.106, 8.999, 14.619], [4.562, 8.529, 17.52], [0.804, 2.403, 12.328], [4.286, 3.334, 16.221], [2.962, 4.483, 13.462], [6.492, 5.76, 16.556], [10.683, 1.484, 13.891], [0.882, 3.219, 14.932], [7.339, 7.171, 17.321], [2.923, 7.224, 15.003], [4.534, 1.852, 15.165]]}, "run_times": ["melt and quench of 2 cells with the learned potential PET-MAD, 64 runs (158 atoms): 1,997 to 5,531 s each on 4 vCPUs (AMD EPYC, Intel Xeon).", "r²SCAN relaxation, 128 runs (158 atoms): 118 to 1,079 s each on 16 vCPUs (AMD EPYC, Intel Xeon).", "HSE06 single point, 4 runs (158 atoms): 459 to 984 s each on 16 vCPUs (AMD EPYC, Intel Xeon)."]}